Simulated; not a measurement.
{"formula": "Er2Fe3Si5", "space_group": "P4/mnc", "property": "orbital make-up of the electronic states", "method": {"name": "r²SCAN, with Löwdin's projections of the states", "program": "our DFT code", "known_error": "In our tests on 61 crystals, our DFT code and VASP agreed within 0.05 eV on a centre and 1 point on a share nine times in ten, but another choice of orbitals often changes a share by 10 to 60% of itself, and typically moves a centre by 0.1 eV, or by 0.3 for an early metal's d and 0.7 for a metal's p."}, "notes": ["Our DFT code projects the states on free atoms' orbitals, made orthogonal by Löwdin's method, and our own script averages over energy, so counts and shares are approximate.", "A shell's centre is the mean energy of the middle 80% of its filled states, over all its element's atoms, and its marks are the means around their 10% and 90% points. Its count includes its share of the bonds, so a formally empty shell has one too.", "Energies are from the Fermi level, and states are counted down to −12 eV, or −17 for Er 5d and Si 3p. A shell may have gaps between its marks, so its centre is a mean and needn't be a level. Weight in a distant band can pull a mark far out, and the centre too.", "Densities of states are of both spins, and are converged to about 5%, except beside narrow peaks and in dips. Those at the Fermi level are averaged over about 0.1 eV, so beside a steep edge they take in its tail.", "The rest of the states lies in shells that aren't named, such as most elements' outer s, or in no orbital, as between the atoms. Most metals' empty p shells aren't projected on, so their neighbours' counts and shares take in part of that weight.", "The d shell of Er is wide enough to take in part of the neighbours' states, so its weight in the filled states and at the Fermi level can be too high.", "The remaining notes are on the crystal's structure and ground state.", "Er is calculated as trivalent, with its 4f electrons held in the core, so their moment and levels are left out. Its PAW file is pslibrary's, regenerated with an added f projector that was set by agreement with VASP.", "r²SCAN can give a metal moments that are too large, or that the real one lacks, and can choose the wrong order."], "caution": "The crystal's structure or ground state is in some doubt; see the notes after the results.", "values": {"filled_shells": {"Er 5d": {"electrons_per_atom": 2.5, "centre_eV": -3.2, "lower_mark_eV": -8.2, "upper_mark_eV": -0.7}, "Fe 3d": {"electrons_per_atom": 7.1, "centre_eV": -1.89, "lower_mark_eV": -4.2, "upper_mark_eV": -0.6}, "Si 3p": {"electrons_per_atom": 2.8, "centre_eV": -4.07, "lower_mark_eV": -8.4, "upper_mark_eV": -1.5}}, "states_at_the_fermi_level_per_eV_per_atom": 0.31, "mean_states_per_eV_per_atom_in_ranges_from_the_fermi_level": {"−1.5 to 0 eV": 0.83, "−0.3 to 0 eV": 0.38, "0 to 0.3 eV": 0.28, "0 to 1.5 eV": 0.43}, "shares_at_the_fermi_level_percent": {"Fe 3d": 60, "Er 5d": 17, "Si 3p": 17, "the rest": 6}, "states_at_the_fermi_level_per_eV_per_atom_of_its_element": {"Er 5d": 0.26, "Fe 3d": 0.63, "Si 3p": 0.1}}, "structure": {"cell": {"a": 10.271, "c": 5.428}, "sites": [["Er", "8h", 0.0689, 0.2373, 0], ["Fe", "4d", 0, 0.5, 0.25], ["Fe", "8h", 0.3547, 0.6237, 0], ["Si", "4e", 0, 0, 0.2681], ["Si", "8g", 0.1776, 0.6776, 0.25], ["Si", "8h", 0.1791, 0.4788, 0]], "relaxed_in": "r²SCAN", "starting_structure": "a calculated one from the Materials Project"}, "ground_state": {"method": "r²SCAN", "program": "our DFT code", "energy_above_hull_meV_per_atom": 0, "magnetic_order_without_4f_moments": "antiferromagnetic", "kind_of_order_is_decided_in_this_method": false}, "notes_on_the_results": {"notes": ["Within 1.5 eV of the Fermi level the density of states, per eV and atom and averaged over about 0.1 eV, is highest (1.25) at −1.40 eV. Within 1.5 eV of the Fermi level it is lowest (0.21) at +0.60 eV.", "The remaining notes are on the crystal's structure and ground state.", "The magnetic order is undecided, since the lowest states are too close to rank with confidence."]}, "run_times": {"this_property": ["Our DFT code, r²SCAN single point with density of states (40 atoms, 112 k-points, 588-point k-mesh for the density of states, spin-polarised): 11 min on 16 vCPUs (AMD EPYC)."]}}